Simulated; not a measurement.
{"formula": "CsDy2Cu3S5", "space_group": "Cmcm", "property": "dielectric response", "method": {"name": "r²SCAN perturbation theory, at 0 K", "program": "our DFT code", "known_error": "In our tests against measurements, in r²SCAN, electronic permittivities over 5, in transition metals' compounds, were typically 16% too high (12 crystals), but no tested crystal had 4f in the core without being an oxide."}, "notes": ["Our six compounds of Cu had electronic permittivities 15 to 38% too high.", "The indices and the reflectance, at normal incidence, hold well below the gap and above the vibrations, and the polarisability is by Clausius and Mossotti's relation. A single permittivity is a mean over directions, and the single index and the reflectance follow from the mean electronic permittivity. The principal indices are listed lowest first, and the birefringence is their spread.", "Tensors have x along a and y in the plane of a and b, and a Born tensor is that of the atom at its site's listed position, with a row for each direction of the field. An element's sites are numbered in the structure's order.", "The listed frequencies are harmonic, at Γ and transverse, with each degenerate set given once, and a negative one is imaginary. Stability away from Γ wasn't calculated.", "The remaining notes are on the crystal's structure and ground state.", "Dy is calculated as trivalent, with its 4f electrons held in the core, so their moment and levels are left out. Its PAW file is pslibrary's, regenerated with an added f projector that was set by agreement with VASP.", "r²SCAN puts Cu's and Ag's filled d levels too high, so such a compound's gap is typically 0.6 to 1.1 eV too narrow, and can close."], "caution": "Some of these results are doubtful; see the notes after them.", "values": {"static_permittivity": null, "electronic_permittivity": 7.03, "ionic_permittivity": null, "refractive_index": 2.65, "principal_refractive_indices": [2.602, 2.663, 2.687], "birefringence": 0.085, "reflectance_below_the_gap": 0.204, "electronic_polarisability_Å3_per_formula_unit": 37.1, "static_permittivity_tensor": null, "electronic_permittivity_tensor": [[7.09, 0, 0], [0, 6.77, 0], [0, 0, 7.22]], "born_charges_e": [{"site": "Cs", "mean": 1.47, "tensor": [[1.05, 0, 0], [0, 1.61, 0], [0, 0, 1.75]]}, {"site": "Dy", "mean": 3.95, "tensor": [[4.33, 0, 0], [0, 3.4, -0.82], [0, -0.08, 4.13]]}, {"site": "Cu1", "mean": 0.71, "tensor": [[0.37, 0, 0], [0, 0.55, 0], [0, 0, 1.22]]}, {"site": "Cu2", "mean": 0.69, "tensor": [[0.72, 0, 0], [0, 0.67, 0.14], [0, 0.15, 0.67]]}, {"site": "S1", "mean": -2.26, "tensor": [[-1.37, 0, 0], [0, -1.55, 0], [0, 0, -3.86]]}, {"site": "S2", "mean": -2.31, "tensor": [[-2.75, 0, 0], [0, -2.07, -0.27], [0, -0.29, -2.11]]}, {"site": "S3", "mean": -2.29, "tensor": [[-2.32, 0, 0], [0, -2.3, -0.08], [0, 0.38, -2.25]]}], "infrared_active_frequencies_cm-1": [-64, 42, 55, 56, 65, 83, 83, 86, 88, 90, 101, 122, 128, 180, 194, 204, 222, 223, 247, 251, 258, 281, 281, 302, 316, 349], "permittivity_that_each_adds": null, "other_optical_frequencies_cm-1": [-46, 36, 44, 49, 69, 70, 71, 76, 79, 80, 81, 85, 86, 91, 92, 98, 103, 120, 128, 129, 198, 204, 213, 217, 217, 234, 240, 247, 249, 249, 251, 266, 266, 293, 302, 324, 349], "highest_polar_longitudinal_frequency_cm-1": 352}, "structure": {"cell": {"a": 3.949, "b": 14.008, "c": 16.821}, "sites": [["Cs", "4c", 0, 0.0629, 0.25], ["Dy", "8f", 0, 0.1926, 0.5917], ["Cu", "4c", 0, 0.3421, 0.25], ["Cu", "8f", 0, 0.4168, 0.5356], ["S", "4c", 0, 0.7698, 0.25], ["S", "8f", 0, 0.1683, 0.0679], ["S", "8f", 0, 0.4379, 0.1076]], "relaxed_in": "r²SCAN", "starting_structure": "a measured one from the Crystallography Open Database"}, "ground_state": {"method": "r²SCAN", "program": "our DFT code", "energy_above_hull_meV_per_atom": 0, "magnetic_order_without_4f_moments": "none"}, "notes_on_the_results": {"notes": ["The static permittivity is too unsure to count as a result. A vibration at Γ is imaginary, at 64i cm⁻¹, so in r²SCAN the crystal would distort, unless zero-point motion or heat holds it. The ions' response holds only at a minimum. Moving the atoms along the vibration at 64i cm⁻¹ would lower the space group to Cmc2_1. From the electrons and the real vibrations alone, the static permittivity would be 13.9 along a, 11.4 along b and 14.7 along c, with a mean of 13.4. That leaves out a polar vibration that came out imaginary or at zero, so a real crystal's value may be far higher for a field along that vibration's dipole.", "The lowest optical vibration's kinetic energy is 84% Cu, and the highest one's 73% S and 27% Cu.", "By site, the lowest vibration's kinetic energy is 83% Cu1.", "The structure's symmetry forbids piezoelectricity."]}, "run_times": {"this_property": ["Our DFT code, r²SCAN DFPT Γ-point phonons, permittivity and Born charges with their ground state (22 atoms, 48 k-points, 336-point k-mesh for the field's response in a reduced basis): 34 min on 16 vCPUs (AMD EPYC)."]}}